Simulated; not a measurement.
{"formula": "CsRbGa2As2O7", "space_group": "Imm2", "property": "spin–orbit splittings at the band edges", "method": {"name": "r²SCAN with spin–orbit coupling", "program": "dft", "known_error": "In our tests on 11 semiconductors with no atom heavier than tellurium, r²SCAN's split-off energies were typically 5% under the measured ones (in Carrier and Wei, arXiv:cond-mat/0403409), while its gaps are usually too narrow, and its spin splittings have had only one test against measurement (Sakano et al., arXiv:1205.3005)."}, "notes": ["The bands, and so the gap, were made self-consistent with spin–orbit coupling, with no atom moved.", "Coordinates of k are in the reciprocal axes of the conventional cell.", "The remaining notes are on the crystal's structure and ground state.", "The gap in r²SCAN is typically 20 to 30% too narrow, by our tests."], "values": {"r²SCAN_gap_without_the_coupling_eV": 3.99, "r²SCAN_gap_with_the_coupling_eV": 3.99, "valence_top_at": "zone-boundary point k = (0.5, 0, 0.5)", "conduction_bottom_at": "near k = (0, 0, 0.83)", "valence_spin_splitting_meV": 0, "valence_spin_splitting_coefficient_α_eV_Å": 0.06, "conduction_spin_splitting_meV": 0}, "structure": {"cell": {"a": 5.493, "b": 10.025, "c": 9.123}, "sites": [["Cs", "2a", 0, 0, 0], ["Rb", "2b", 0, 0.5, 0.1634], ["Ga", "4d", 0, 0.1647, 0.3984], ["As", "4d", 0, 0.2893, 0.7224], ["O", "2a", 0, 0, 0.3193], ["O", "4d", 0, 0.1526, 0.6], ["O", "8e", 0.2412, 0.2316, 0.835]], "relaxed_in": "r²SCAN", "starting_structure": "a calculated one from the Open Quantum Materials Database"}, "ground_state": {"method": "r²SCAN", "program": "dft", "energy_above_hull_meV_per_atom": 9, "magnetic_order": "none"}, "notes_on_the_results": {"notes": ["Without the coupling, neither edge is a threefold level that lies clear of the other bands, so no split-off energy is given.", "Spins at the valence edge: the band's two branches lie within 1 meV of each other. Near the zone-boundary point k = (0.5, 0, 0.5) they part by 2αk, with a linear coefficient α of 0.06 eV Å along [0 1 0] and next to nothing across it. The spins keep mostly to one axis, roughly along [1 0 0]. Their component along it makes up 99% of their squared length, with each direction of k weighted by its splitting squared. Rashba's pattern makes up 60% of the spins' squared length, with the same weights.", "Spins at the conduction edge: the band's two branches lie within 1 meV of each other. The edge lies 0.115 Å⁻¹ from the zone-boundary point k = (0, 1, 0), where time reversal makes them meet, and 6.3 meV lower than the band there. That is more than the splitting, so the edge has been moved by something else, and no linear coefficient describes it."]}, "run_times": {"this_property": ["r²SCAN+SOC single point with band energies (13 atoms, 45 k-points, with a search for the band edges over many further k-points): 59 s on 16 vCPUs (Intel Xeon)."]}}